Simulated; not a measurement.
{"formula": "YCo2AsN", "space_group": "Cmcm", "property": "magnetic moments under pressure", "method": {"name": "r²SCAN, from cells of slightly less and more volume with the shape and atoms relaxed, at 0 K", "program": "dft", "known_error": "In our tests of r²SCAN on three strongly magnetic metals, the net moment's fall with pressure was within 12% of the measured one in two of them, but three times too small in YFe₂, and in 29 crystals whose d ln m/d ln V was 1 or more, another meta-GGA found no magnetic order in half, and typically differed by a factor of two in the rest."}, "notes": ["The remaining notes are on the crystal's structure and ground state.", "r²SCAN can give a metal moments that are too large, or that the real one lacks, and can choose the wrong order.", "r²SCAN puts the magnetic metals Cr, Fe and Co too low in energy beside many of their compounds, so this crystal's energy above the hull may be too high."], "values": {"log_moment_slope_with_log_volume": 2.27, "hydrostatic_bulk_modulus_GPa": 159}, "structure": {"cell": {"a": 3.537, "b": 11.062, "c": 6.804}, "sites": [["Y", "4c", 0, 0.4643, 0.25], ["Co", "8f", 0, 0.1633, 0.0503], ["As", "4c", 0, 0.735, 0.25], ["N", "4a", 0, 0, 0]], "relaxed_in": "r²SCAN", "starting_structure": "a guess, made by putting other elements into another crystal's structure, and relaxing or resizing it with learned potentials"}, "ground_state": {"method": "r²SCAN", "program": "dft", "energy_above_hull_meV_per_atom": 83, "magnetic_order": "antiferromagnetic"}, "notes_on_the_results": {"notes": ["With 2% less and more volume (steps of 0.02 in ln V), and the shape and atoms relaxed, in the same magnetic order, the pressure changes by +3.33 and −3.01 GPa, which is a bulk modulus of 159 GPa. Each 1% of volume changes a by 0.32%, b by 0.36% and c by 0.32%.", "The integral of the spin density's size, which is 0.57 μB per atom, changes by −4.54% when squeezed and by +4.52% when stretched, so d ln m/d ln V is 2.27."]}, "run_times": {"this_property": ["r²SCAN relaxation in a fixed cell, 8 runs (10 atoms, 750 k-points, spin-polarised): from 48 s (1 step) to 2.0 min (4 steps) on 16 vCPUs (Intel Xeon), summing to 9.8 min."]}}